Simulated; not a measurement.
{"formula": "Sr3WO6", "space_group": "R-3", "property": "infrared spectrum", "method": {"name": "r²SCAN, from the harmonic vibrations at Γ and the Born charges", "program": "dft", "known_error": "In our tests of r²SCAN on 200 measured infrared and Raman lines of 41 crystals, half of the frequencies were within 1.6% and nine in ten within 7%, soft ones worst, but no intensity was compared with a measurement."}, "notes": ["By symmetry, the optical modes are 9Ag + 9Eg, seen in Raman spectra alone; and 10Au + 10Eu, seen in infrared spectra alone.", "Only a few kinds of bond are examined in naming a mode's motion, so it may also stretch others.", "The lines are at their harmonic, transverse frequencies. Stability away from Γ wasn't calculated. Intensities are areas, averaged over directions and for a mole of the formula as it's written. A relative one has the largest as 100, and is null where symmetry forbids the line. Brackets give the direction of the field that is absorbed. Only the main shares of the kinetic energy are given.", "The values leave out spin–orbit coupling.", "The remaining notes are on the crystal's structure and ground state.", "In a wide-gap oxide of Ti, V, Nb, Ta, Mo or W, the gap in r²SCAN is typically 0 to 15% below the measured edge of absorption, by our tests."], "values": {"infrared_active_lines": 20, "strongest_line_cm-1": 338, "its_intensity_km_per_mol": 3321, "total_intensity_km_per_mol": 9288, "highest_polar_longitudinal_frequency_cm-1": 682, "lines": [{"frequency_cm-1": 84, "symmetry": "Eu (⊥ c)", "relative_intensity": 0, "raman_active": false, "kinetic_energy": "Sr 61%, W 28%"}, {"frequency_cm-1": 86, "symmetry": "Au (∥ c)", "relative_intensity": 0, "raman_active": false, "kinetic_energy": "W 46%, Sr 43%"}, {"frequency_cm-1": 111, "symmetry": "Eu (⊥ c)", "relative_intensity": 1, "raman_active": false, "kinetic_energy": "Sr 62%, W 29%"}, {"frequency_cm-1": 124, "symmetry": "Ag", "relative_intensity": null, "raman_active": true, "kinetic_energy": "Sr 98%"}, {"frequency_cm-1": 126, "symmetry": "Eg", "relative_intensity": null, "raman_active": true, "kinetic_energy": "Sr 97%"}, {"frequency_cm-1": 135, "symmetry": "Ag", "relative_intensity": null, "raman_active": true, "kinetic_energy": "Sr 96%"}, {"frequency_cm-1": 135, "symmetry": "Au (∥ c)", "relative_intensity": 0, "raman_active": false, "kinetic_energy": "Sr 78%, W 16%"}, {"frequency_cm-1": 157, "symmetry": "Eg", "relative_intensity": null, "raman_active": true, "kinetic_energy": "Sr 96%"}, {"frequency_cm-1": 163, "symmetry": "Au (∥ c)", "relative_intensity": 2, "raman_active": false, "kinetic_energy": "Sr 50%, W 46%"}, {"frequency_cm-1": 173, "symmetry": "Eu (⊥ c)", "relative_intensity": 11, "raman_active": false, "kinetic_energy": "Sr 56%, W 23%, O 21%"}, {"frequency_cm-1": 183, "symmetry": "Ag", "relative_intensity": null, "raman_active": true, "kinetic_energy": "Sr 75%, O 25%"}, {"frequency_cm-1": 191, "symmetry": "Au (∥ c)", "relative_intensity": 8, "raman_active": false, "kinetic_energy": "Sr 68%, O 22%"}, {"frequency_cm-1": 192, "symmetry": "Eg", "relative_intensity": null, "raman_active": true, "kinetic_energy": "Sr 82%, O 18%"}, {"frequency_cm-1": 192, "symmetry": "Eu (⊥ c)", "relative_intensity": 8, "raman_active": false, "kinetic_energy": "Sr 52%, W 38%"}, {"frequency_cm-1": 220, "symmetry": "Eg", "relative_intensity": null, "raman_active": true, "kinetic_energy": "O 87%", "motion": "turns WO₆ groups"}, {"frequency_cm-1": 233, "symmetry": "Eg", "relative_intensity": null, "raman_active": true, "kinetic_energy": "O 89%", "motion": "turns WO₆ groups"}, {"frequency_cm-1": 236, "symmetry": "Ag", "relative_intensity": null, "raman_active": true, "kinetic_energy": "O 75%, Sr 25%", "motion": "turns WO₆ groups"}, {"frequency_cm-1": 269, "symmetry": "Eu (⊥ c)", "relative_intensity": 2, "raman_active": false, "kinetic_energy": "O 89%", "motion": "bends WO₆ groups"}, {"frequency_cm-1": 280, "symmetry": "Ag", "relative_intensity": null, "raman_active": true, "kinetic_energy": "O 96%", "motion": "turns WO₆ groups"}, {"frequency_cm-1": 299, "symmetry": "Eu (⊥ c)", "relative_intensity": 1, "raman_active": false, "kinetic_energy": "O 95%", "motion": "bends WO₆ groups"}, {"frequency_cm-1": 303, "symmetry": "Au (∥ c)", "relative_intensity": 2, "raman_active": false, "kinetic_energy": "O 95%", "motion": "bends WO₆ groups"}, {"frequency_cm-1": 311, "symmetry": "Au (∥ c)", "relative_intensity": 2, "raman_active": false, "kinetic_energy": "O 97%", "motion": "bends WO₆ groups"}, {"frequency_cm-1": 334, "symmetry": "Au (∥ c)", "relative_intensity": 35, "raman_active": false, "kinetic_energy": "O 69%, W 26%", "motion": "bends WO₆ groups"}, {"frequency_cm-1": 338, "symmetry": "Eu (⊥ c)", "relative_intensity": 100, "raman_active": false, "kinetic_energy": "O 71%, W 25%", "motion": "bends WO₆ groups"}, {"frequency_cm-1": 399, "symmetry": "Au (∥ c)", "relative_intensity": 1, "raman_active": false, "kinetic_energy": "O 87%", "motion": "bends WO₆ groups"}, {"frequency_cm-1": 405, "symmetry": "Eu (⊥ c)", "relative_intensity": 4, "raman_active": false, "kinetic_energy": "O 84%", "motion": "bends WO₆ groups"}, {"frequency_cm-1": 418, "symmetry": "Ag", "relative_intensity": null, "raman_active": true, "kinetic_energy": "O 99%", "motion": "bends WO₆ groups"}, {"frequency_cm-1": 426, "symmetry": "Ag", "relative_intensity": null, "raman_active": true, "kinetic_energy": "O 99%", "motion": "bends WO₆ groups"}, {"frequency_cm-1": 427, "symmetry": "Eg", "relative_intensity": null, "raman_active": true, "kinetic_energy": "O 100%", "motion": "bends WO₆ groups"}, {"frequency_cm-1": 455, "symmetry": "Eg", "relative_intensity": null, "raman_active": true, "kinetic_energy": "O 99%", "motion": "bends WO₆ groups"}, {"frequency_cm-1": 493, "symmetry": "Au (∥ c)", "relative_intensity": 13, "raman_active": false, "kinetic_energy": "O 92%", "motion": "stretches W–O antisymmetrically"}, {"frequency_cm-1": 524, "symmetry": "Eu (⊥ c)", "relative_intensity": 54, "raman_active": false, "kinetic_energy": "O 98%", "motion": "stretches W–O antisymmetrically"}, {"frequency_cm-1": 538, "symmetry": "Au (∥ c)", "relative_intensity": 25, "raman_active": false, "kinetic_energy": "O 98%", "motion": "stretches W–O antisymmetrically"}, {"frequency_cm-1": 550, "symmetry": "Eu (⊥ c)", "relative_intensity": 10, "raman_active": false, "kinetic_energy": "O 96%", "motion": "stretches W–O antisymmetrically"}, {"frequency_cm-1": 555, "symmetry": "Eg", "relative_intensity": null, "raman_active": true, "kinetic_energy": "O 100%", "motion": "stretches W–O antisymmetrically"}, {"frequency_cm-1": 613, "symmetry": "Eg", "relative_intensity": null, "raman_active": true, "kinetic_energy": "O 100%", "motion": "stretches W–O antisymmetrically"}, {"frequency_cm-1": 773, "symmetry": "Ag", "relative_intensity": null, "raman_active": true, "kinetic_energy": "O 100%", "motion": "stretches W–O symmetrically"}, {"frequency_cm-1": 785, "symmetry": "Ag", "relative_intensity": null, "raman_active": true, "kinetic_energy": "O 100%", "motion": "stretches W–O symmetrically"}]}, "structure": {"cell": {"a": 9.828, "c": 11.479}, "sites": [["Sr", "18f", 0.0403, 0.2696, 0.2061], ["W", "3a", 0, 0, 0], ["W", "3b", 0, 0, 0.5], ["O", "18f", 0.0256, 0.1707, 0.9013], ["O", "18f", 0.0259, 0.1764, 0.4071]], "relaxed_in": "r²SCAN", "starting_structure": "a calculated one from the Alexandria database"}, "ground_state": {"method": "r²SCAN", "program": "dft", "energy_above_hull_meV_per_atom": 22, "magnetic_order": "none"}, "notes_on_the_results": {"notes": ["The Born charges, as means over directions and each element's atoms, are 2.51 for Sr, 6.94 for W and −2.41 for O. A line's dipole needn't follow from the mean Born charges, since their principal values run from −4.06 to −1.45 for O.", "The remaining notes are on the crystal's structure and ground state.", "The crystal lies 22 meV per atom above another structure of this formula, one from the Materials Project in space group P1."]}, "run_times": {"this_property": ["r²SCAN DFPT Γ-point phonons, permittivity and Born charges with their ground state (20 atoms, 32 k-points, further k-points of its own for the field's response): 34 s on 16 vCPUs (AMD EPYC)."]}}